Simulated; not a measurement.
{"formula": "Co2Ir", "space_group": "Cm", "property": "Bader charges", "method": {"name": "r²SCAN, with Bader's analysis of the density", "program": "our DFT code", "known_error": "In our tests on over 100 crystals, our DFT code's and VASP's mean charges of an element differed by 0.01 e in the median, and by about 0.3 e at most, in perchlorates, where our DFT code's match a calculation with all the electrons."}, "notes": ["Sites are numbered by element in the order of the structure's list, and are given only where an element's atoms differ by 0.05 e or more.", "A Bader charge is not an oxidation state: in a salt it's usually smaller, and in an alloy it also counts how the atoms share the space.", "Our own script averages the atoms' charges, and gives any maximum of the density on a bond between two like atoms of a non-metal or metalloid to those atoms.", "Electrons between the atoms, as in an electride, count as an atom's unless the density has a maximum there.", "The values leave out spin–orbit coupling.", "The remaining notes are on the crystal's structure and ground state.", "r²SCAN puts the magnetic metals Cr, Fe and Co too low in energy beside many of their compounds, so one that has been made can seem unstable, most of all where that element is among its competing phases.", "r²SCAN can give a metal moments that are too large, or that the real one lacks, and can choose the wrong order."], "structure": {"cell": {"a": 9.406, "b": 2.638, "c": 6.082, "beta": 104.44}, "sites": [["Co", "2a", 0, 0, 0], ["Co", "2a", 0.055, 0, 0.611], ["Co", "2a", 0.3373, 0, 0.6694], ["Co", "2a", 0.6662, 0, 0.348], ["Ir", "2a", 0.3894, 0, 0.2829], ["Ir", "2a", 0.7178, 0, 0.9383]], "relaxed_in": "r²SCAN", "starting_structure": "a calculated one from the Alexandria database"}, "values": {"mean_charges_e": {"Co": 0.27, "Ir": -0.55}, "charges_of_unlike_sites_e": {"Co1": 0.33, "Co2": 0.22, "Co3": 0.25, "Co4": 0.29}, "mean_basin_volumes_Å3": {"Co": 10.4, "Ir": 15.7}}, "ground_state": {"method": "r²SCAN", "program": "our DFT code", "energy_above_hull_meV_per_atom": 22, "magnetic_order": "ferromagnetic"}, "run_times": {"this_property": ["Our DFT code, r²SCAN single point with Bader charges (6 atoms, 1,152 k-points, spin-polarised): 63 s on 16 vCPUs (AMD EPYC)."]}}